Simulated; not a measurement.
{"material": "amorphous Al₀.₇Sc₀.₃O₁.₂₉N₀.₁₄ on Ga₂AsP", "family": "amorphous insulators on silicon, germanium and other cubic channels", "design": {"channel": "Ga2AsP", "host": "Al", "guest": "Sc", "share": 0.3, "nitrogen": 0.1}, "what": "one cell of amorphous Al₀.₇Sc₀.₃O₁.₂₉N₀.₁₄", "formula": "Al34Sc15N7O63", "method": "Quenched from the melt with the learned potential PET-MAD, which also gave the vibrations, and relaxed with its cell in r²SCAN (our DFT code). The gap with vibrations is from one snapshot, so its difference from the gap at rest is noisy. A gap is at Γ. It passes over one filled level for every 20 anions, and up to as many empty ones that are spread over fewer than ten atoms. Our DFT code is version 0.2.0, and VASP is version 6.6.1, in our patched build r10. PET-MAD gives forces in two ways, as the gradient of its energy and by a quicker direct prediction, which needn't agree with it. This cell was quenched with the gradient, and the glasses in the method's own check against measurements with the direct forces. The optical permittivity is from r²SCAN in VASP.", "check_against_measurements": {"summary": "This method failed its check, against internal photoemission from one group on 12 channels and photoemission from seven groups on silicon. Between channels, a change in the insulator's conduction edge over the channel's valence edge was 0.68 eV off (root mean square), where 0.5 was allowed and predicting no change gives 0.70. A change of insulator was 0.69 eV off for electrons, against 0.64, and 0.87 for holes, against 0.92. Without silica, both were about twice as far off as predicting no change. Against internal photoemission, the conduction edges of insulators other than silica lay 0.5 eV too low on silicon, on average, and 0.5 eV too high on germanium. Barriers for holes were 0.7 eV too high on average, and Al₂O₃'s and HfO₂'s on silicon 0.9 to 2.3 eV too high. Nine of the alloy channels weren't compared, SiGe among them. The channel's gap, which the barrier for electrons subtracts, is unchecked, as are the density, the permittivity and the bonds.", "properties": {}}, "caveats": ["By our own rule, a cell is partly crystallised if its cations' strongest Bragg peak is over half a perfect crystal's. Glassy ones have 0.15 to 0.4 of it, and some lie between.", "The hybrid's gaps of these glasses can miss those of real films by about 2 eV either way. Silica's is 9.9 eV against a measured 8.9 (Afanas'ev and Stesmans, 2000)."], "quench_ps": 14.7, "partly_crystallised": false, "density_g_cm3": 3.278, "optical_permittivity_zz": 3.395, "gap_ev": {"r2scan": 4.195, "hse06": 5.318, "dielectric_dependent_pbe0": 6.47, "dielectric_dependent_pbe0_with_vibrations": 5.957}, "cations": {"Al": {"anions_around": 4.265, "median_bond_angstrom": 1.799}, "Sc": {"anions_around": 6.133, "median_bond_angstrom": 2.146}}, "largest_force_left_ev_angstrom": 0.038, "structure_from_learned_potential": {"lattice_angstrom": [[11.136, 0.0, 0.0], [0.0, 11.136, 0.0], [0.0, 0.0, 11.136]], "sites_fractional": [["O", 0.4202, 0.6033, 0.0287], ["O", 0.1208, 0.8442, 0.274], ["O", 0.2244, 0.3958, 0.4316], ["O", 0.6858, 0.5976, 0.2552], ["Al", 0.8298, 0.7905, 0.3895], ["O", 0.2501, 0.694, 0.925], ["Al", 0.4321, 0.9028, 0.1763], ["O", 0.6426, 0.3478, 0.3198], ["Al", 0.3023, 0.3608, 0.2986], ["N", 0.3376, 0.9982, 0.2699], ["O", 0.6507, 0.5554, 0.6817], ["O", 0.879, 0.7288, 0.2511], ["Al", 0.8651, 0.5711, 0.2741], ["O", 0.6852, 0.7782, 0.081], ["Al", 0.5613, 0.8623, 0.7768], ["O", 0.3984, 0.8625, 0.8038], ["Al", 0.7853, 0.4126, 0.0273], ["Al", 0.409, 0.7424, 0.9384], ["Al", 0.1077, 0.3495, 0.5323], ["Al", 0.1863, 0.6766, 0.7819], ["Sc", 0.6415, 0.137, 0.5391], ["Sc", 0.8251, 0.2996, 0.3694], ["Sc", 0.7112, 0.0945, 0.8265], ["Al", 0.6192, 0.2623, 0.1887], ["O", 0.8199, 0.9515, 0.157], ["Al", 0.4753, 0.1346, 0.7349], ["Sc", 0.942, 0.5738, 0.5325], ["O", 0.1028, 0.4985, 0.5844], ["Al", 0.352, 0.2902, 0.5275], ["O", 0.1309, 0.4921, 0.0143], ["O", 0.0133, 0.0335, 0.6026], ["Al", 0.3767, 0.6226, 0.1791], ["O", 0.8559, 0.4752, 0.4005], ["O", 0.635, 0.9368, 0.8957], ["O", 0.7868, 0.6789, 0.4917], ["O", 0.5798, 0.9758, 0.1624], ["Al", 0.6213, 0.5807, 0.838], ["Al", 0.4372, 0.1172, 0.3076], ["N", 0.2084, 0.2891, 0.1847], ["O", 0.8228, 0.7164, 0.8613], ["O", 0.8081, 0.1202, 0.4373], ["O", 0.1626, 0.9286, 0.9153], ["Sc", 0.8232, 0.6766, 0.0386], ["Al", 0.9585, 0.0798, 0.7388], ["N", 0.4648, 0.7496, 0.25], ["O", 0.0396, 0.7006, 0.4519], ["O", 0.9619, 0.2883, 0.5266], ["N", 0.326, 0.081, 0.7644], ["O", 0.273, 0.1088, 0.0016], ["O", 0.5863, 0.025, 0.6862], ["O", 0.8468, 0.1913, 0.7332], ["Al", 0.3158, 0.9724, 0.9051], ["Sc", 0.2764, 0.5484, 0.5544], ["O", 0.6435, 0.3433, 0.054], ["O", 0.201, 0.3472, 0.8301], ["O", 0.8596, 0.9655, 0.7813], ["O", 0.7091, 0.3117, 0.572], ["O", 0.0572, 0.6032, 0.8394], ["N", 0.5794, 0.2342, 0.8143], ["Sc", 0.9857, 0.8826, 0.1608], ["Sc", 0.0541, 0.8433, 0.5604], ["Al", 0.1398, 0.6846, 0.3193], ["Sc", 0.3117, 0.9129, 0.6376], ["N", 0.904, 0.4587, 0.7247], ["Sc", 0.5641, 0.3831, 0.6703], ["O", 0.5746, 0.0945, 0.3828], ["Al", 0.8529, 0.324, 0.6471], ["O", 0.1999, 0.9303, 0.4965], ["O", 0.2142, 0.2533, 0.6076], ["O", 0.5372, 0.6397, 0.4725], ["O", 0.6872, 0.8447, 0.3463], ["O", 0.9054, 0.3105, 0.0017], ["O", 0.3752, 0.243, 0.3801], ["O", 0.7338, 0.5314, 0.9399], ["Sc", 0.5671, 0.505, 0.3489], ["O", 0.5109, 0.4631, 0.8415], ["Al", 0.6317, 0.7477, 0.2295], ["Al", 0.1987, 0.9646, 0.3449], ["Al", 0.9581, 0.0636, 0.4591], ["Al", 0.6531, 0.6753, 0.5759], ["O", 0.3907, 0.3368, 0.9903], ["O", 0.4346, 0.8465, 0.5376], ["Al", 0.426, 0.7474, 0.4174], ["Al", 0.2137, 0.2017, 0.7623], ["O", 0.6747, 0.8027, 0.6736], ["Al", 0.0859, 0.1785, 0.2238], ["O", 0.4704, 0.2046, 0.172], ["Al", 0.1373, 0.6558, 0.0343], ["O", 0.0745, 0.1441, 0.8294], ["O", 0.9712, 0.2859, 0.2577], ["O", 0.3918, 0.8779, 0.0249], ["Al", 0.5369, 0.3332, 0.9332], ["Sc", 0.3213, 0.4845, 0.9021], ["O", 0.0836, 0.0871, 0.3548], ["Al", 0.914, 0.6136, 0.7779], ["O", 0.8681, 0.5052, 0.1278], ["N", 0.0211, 0.0852, 0.1004], ["Sc", 0.7157, 0.0159, 0.2916], ["O", 0.5456, 0.7148, 0.8557], ["O", 0.0022, 0.7393, 0.0499], ["Sc", 0.0388, 0.4095, 0.8662], ["O", 0.0425, 0.5548, 0.2755], ["Al", 0.1182, 0.066, 0.9709], ["O", 0.9285, 0.7315, 0.666], ["O", 0.2814, 0.6689, 0.4144], ["O", 0.7606, 0.0929, 0.9936], ["Al", 0.8716, 0.1614, 0.0822], ["O", 0.2221, 0.6566, 0.1734], ["Al", 0.691, 0.944, 0.047], ["Al", 0.329, 0.2283, 0.0855], ["O", 0.1807, 0.7885, 0.6774], ["O", 0.7617, 0.1897, 0.2052], ["O", 0.9182, 0.9119, 0.4286], ["Sc", 0.0525, 0.4216, 0.1636], ["O", 0.294, 0.5697, 0.7352], ["O", 0.4216, 0.4313, 0.5602], ["O", 0.4773, 0.2151, 0.5953], ["O", 0.4038, 0.4823, 0.2616], ["Al", 0.8179, 0.8221, 0.744]]}, "structure_after_r2scan": {"lattice_angstrom": [[10.694, -0.151, 0.045], [-0.151, 11.329, -0.012], [0.045, -0.012, 11.281]], "sites_fractional": [["O", 0.4131, 0.6079, 0.0332], ["O", 0.1157, 0.8477, 0.2578], ["O", 0.2343, 0.3997, 0.4379], ["O", 0.67, 0.5919, 0.2469], ["Al", 0.8461, 0.7888, 0.3809], ["O", 0.2472, 0.6947, 0.9169], ["Al", 0.4324, 0.9044, 0.1759], ["O", 0.6384, 0.3381, 0.3165], ["Al", 0.3132, 0.3612, 0.3053], ["N", 0.3367, 0.9976, 0.2687], ["O", 0.6576, 0.5602, 0.6791], ["O", 0.8703, 0.7159, 0.2424], ["Al", 0.8429, 0.5659, 0.2744], ["O", 0.6814, 0.7755, 0.0766], ["Al", 0.5591, 0.8616, 0.7765], ["O", 0.3923, 0.8677, 0.8076], ["Al", 0.7905, 0.413, 0.0323], ["Al", 0.4081, 0.7443, 0.9426], ["Al", 0.1106, 0.3661, 0.5401], ["Al", 0.1851, 0.6702, 0.7728], ["Sc", 0.642, 0.1305, 0.5404], ["Sc", 0.8225, 0.2995, 0.3735], ["Sc", 0.7048, 0.0926, 0.8287], ["Al", 0.6238, 0.256, 0.187], ["O", 0.8379, 0.9425, 0.1464], ["Al", 0.4682, 0.1327, 0.7366], ["Sc", 0.9435, 0.5787, 0.5051], ["O", 0.1051, 0.5172, 0.5776], ["Al", 0.3559, 0.2907, 0.5283], ["O", 0.1286, 0.4886, 0.0165], ["O", 0.0264, 0.0434, 0.6012], ["Al", 0.3748, 0.6198, 0.1849], ["O", 0.8151, 0.4764, 0.4014], ["O", 0.6424, 0.9298, 0.8942], ["O", 0.7805, 0.682, 0.481], ["O", 0.5876, 0.9753, 0.1592], ["Al", 0.6381, 0.592, 0.8384], ["Al", 0.4374, 0.1167, 0.3097], ["N", 0.2152, 0.2989, 0.1897], ["O", 0.8029, 0.6915, 0.8488], ["O", 0.8123, 0.1255, 0.4383], ["O", 0.1441, 0.9406, 0.9548], ["Sc", 0.8236, 0.673, 0.0443], ["Al", 0.9604, 0.0707, 0.7366], ["N", 0.4592, 0.7541, 0.2482], ["O", 0.0182, 0.7283, 0.4394], ["O", 0.961, 0.3046, 0.526], ["N", 0.312, 0.0766, 0.766], ["O", 0.2833, 0.1197, 0.9981], ["O", 0.5798, 0.0224, 0.6921], ["O", 0.8385, 0.17, 0.717], ["Al", 0.3088, 0.9716, 0.9114], ["Sc", 0.2987, 0.5542, 0.5469], ["O", 0.6497, 0.3328, 0.0542], ["O", 0.2079, 0.3469, 0.8336], ["O", 0.8803, 0.9422, 0.7757], ["O", 0.7077, 0.3063, 0.5716], ["O", 0.0546, 0.5924, 0.8362], ["N", 0.5755, 0.232, 0.8177], ["Sc", 0.0177, 0.9009, 0.1141], ["Sc", 0.0432, 0.85, 0.5679], ["Al", 0.1282, 0.6936, 0.318], ["Sc", 0.3105, 0.9142, 0.6353], ["N", 0.897, 0.4332, 0.7453], ["Sc", 0.5734, 0.3844, 0.6747], ["O", 0.578, 0.088, 0.3829], ["Al", 0.8531, 0.3123, 0.6498], ["O", 0.1954, 0.9229, 0.4905], ["O", 0.2129, 0.2654, 0.613], ["O", 0.5205, 0.6396, 0.477], ["O", 0.694, 0.842, 0.3373], ["O", 0.9068, 0.3108, 1.0], ["O", 0.3769, 0.2402, 0.3836], ["O", 0.7294, 0.5286, 0.9559], ["Sc", 0.5801, 0.4957, 0.3661], ["O", 0.5218, 0.4649, 0.8418], ["Al", 0.6329, 0.7452, 0.2262], ["Al", 0.192, 0.9637, 0.3415], ["Al", 0.9623, 0.0661, 0.4614], ["Al", 0.648, 0.6783, 0.5734], ["O", 0.3961, 0.3482, 0.9973], ["O", 0.4361, 0.849, 0.5349], ["Al", 0.4227, 0.7542, 0.4131], ["Al", 0.2117, 0.2064, 0.7609], ["O", 0.6715, 0.8032, 0.6703], ["Al", 0.0868, 0.1915, 0.231], ["O", 0.4704, 0.2006, 0.1742], ["Al", 0.1354, 0.6473, 0.0255], ["O", 0.0676, 0.1491, 0.832], ["O", 0.9769, 0.3023, 0.2677], ["O", 0.3865, 0.8783, 0.0266], ["Al", 0.5437, 0.3371, 0.9331], ["Sc", 0.3301, 0.4866, 0.9002], ["O", 0.085, 0.0913, 0.3533], ["Al", 0.9088, 0.5922, 0.7682], ["O", 0.8762, 0.5006, 0.1346], ["N", 0.0268, 0.1072, 0.1036], ["Sc", 0.7264, 0.0094, 0.2888], ["O", 0.5397, 0.713, 0.8516], ["O", 0.0031, 0.7343, 0.0375], ["Sc", 0.0359, 0.4005, 0.8764], ["O", 0.0272, 0.553, 0.316], ["Al", 0.1209, 0.0914, 0.974], ["O", 0.9254, 0.7108, 0.6612], ["O", 0.2706, 0.6763, 0.4124], ["O", 0.7697, 0.0874, 0.9888], ["Al", 0.873, 0.1683, 0.0776], ["O", 0.2055, 0.6385, 0.1764], ["Al", 0.7002, 0.9386, 0.0447], ["Al", 0.3342, 0.2367, 0.0878], ["O", 0.1737, 0.7934, 0.6839], ["O", 0.7677, 0.1839, 0.2039], ["O", 0.9091, 0.9206, 0.438], ["Sc", 0.0674, 0.4397, 0.1838], ["O", 0.3019, 0.5726, 0.7263], ["O", 0.441, 0.4269, 0.5539], ["O", 0.4731, 0.2085, 0.5988], ["O", 0.4102, 0.4877, 0.2718], ["Al", 0.8188, 0.8053, 0.7423]]}, "run_times": ["r²SCAN and HSE06 on the channel's crystal in our DFT code (8 atoms): 49 s on 16 vCPUs (AMD EPYC).", "melt and quench of the insulator on the channel with PET-MAD, 10 runs (245 atoms): 1,205 to 2,861 s each on 16 vCPUs (AMD EPYC).", "r²SCAN relaxation of the stack in our DFT code, 10 runs (245 atoms): 169 to 344 s each on 16 vCPUs (AMD EPYC, Intel Xeon).", "melt, quench and vibrations of the glass with PET-MAD, on its energy's gradient, 6 runs (119 atoms): 4,510 to 4,880 s each on 4 vCPUs (Intel Xeon).", "r²SCAN relaxation of the glass in our DFT code, 6 runs (119 atoms): 80 to 255 s each on 16 vCPUs (AMD EPYC).", "levels of the glass in our DFT code, once with HSE06 and twice with dielectric-dependent PBE0, 6 runs (119 atoms): 183 to 265 s each on 16 vCPUs (AMD EPYC)."]}